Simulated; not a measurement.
{"formula": "Ag3Ge5P6", "space_group": "I-43m", "property": "Pockels effect", "method": {"name": "r²SCAN perturbation theory for χ⁽²⁾, the Raman tensors, the Born charges and the vibrations at Γ, in a clamped cell at 0 K and at low optical frequency", "program": "The DFT code, with our own scripts for combining those by Veithen, Gonze and Ghosez's formula", "known_error": "In our tests on three crystals whose gaps in r²SCAN are under 1.5 eV, CdSe's r was 0.9 times the measured one, GaAs's 1.4 times, and CuCl's had the wrong sign."}, "notes": ["r is in Voigt's notation, with x, y and z along a, b and c. Symmetry gives the entries that aren't listed, and all change sign in the inverted crystal.", "Each largest value is over all polarisations of the light and directions of the field. The field's sense, which isn't given, is the one that makes r positive, and its parts' signs follow that.", "A field E changes the refractive index n by −n³rE/2.", "A direction in square brackets is a lattice vector's."], "values": {"largest_r_pm_per_V": 0.59, "largest_n3r_pm_per_V": 37.0, "largest_n3r_over_the_permittivity_along_the_field_pm_per_V": 2.05, "of_the_largest_r": {"light_polarised": "along [111]", "field": "along [111]", "electrons_part_pm_per_V": 0.3, "ions_part_pm_per_V": 0.29, "clamped_permittivity_along_the_field": 18.1, "vibrations_that_give_most": [{"frequency_cm-1": 56, "part_pm_per_V": 0.39, "kinetic_energy": "59% on Ag, 30% on Ge and 11% on P"}, {"frequency_cm-1": 297, "part_pm_per_V": -0.1, "kinetic_energy": "86% on P and 13% on Ge"}, {"frequency_cm-1": 309, "part_pm_per_V": 0.09, "kinetic_energy": "78% on P and 22% on Ge"}]}, "r_pm_per_V": {"r41": 0.51}, "electrons_parts_pm_per_V": {"r41": 0.26}, "ions_parts_pm_per_V": {"r41": 0.25}, "refractive_index": 3.966}, "structure": {"cell": {"a": 10.358}, "sites": [["Ag", "12e", 0.1951, 0, 0], ["Ge", "8c", 0.2123, 0.2123, 0.2123], ["Ge", "12d", 0.25, 0.5, 0], ["P", "24g", 0.1284, 0.1284, 0.6391]], "relaxed_in": "r²SCAN", "starting_structure": "a measured one from the Crystallography Open Database"}, "ground_state": {"method": "r²SCAN", "program": "dft", "energy_above_hull_meV_per_atom": 0, "magnetic_order": "none"}, "notes_on_the_results": {"notes": ["The electrons' response keeps r²SCAN's own gap, which is about 0.7 eV on its k-mesh, though a mesh can miss the band edges. The cell is clamped, as above its acoustic resonances, so the part that a piezoelectric strain adds is left out.", "The product n³r is largest for about the same light and field as r.", "The ratio of n³r to the clamped permittivity along the field is largest for about the same light and field as r.", "The remaining notes are on the crystal's structure and ground state.", "At its size, the gap in r²SCAN is typically 20 to 40% too narrow, by our tests, and can be under half the real one."]}, "run_times": {"this_property": ["r²SCAN DFPT Raman tensors and χ⁽²⁾ with their ground state (28 atoms, 3×3×3 k-mesh, 5×5×5 k-mesh for the density and further k-points of its own for the field's response): 16 min on 16 vCPUs (AMD EPYC).", "r²SCAN DFPT Γ-point phonons, permittivity and Born charges with their ground state (28 atoms, 5×5×5 k-mesh, further k-points of its own for the field's response): 9.4 min on 16 vCPUs (AMD EPYC).", "Together these used 6.9 vCPU-hours."]}}